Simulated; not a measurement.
{"formula": "InF3", "space_group": "R-3c", "property": "point defect", "of": {"defect": "F vacancy"}, "method": {"name": "r²SCAN supercell at one k-point, searched from several starting structures in PBEsol, corrected for its size, and set against HSE06's band edges", "program": "VASP 6.6.1, with our DFT code for the band edges and the permittivity, and pydefect 0.10.1 for the correction", "known_error": "Seven anion vacancies' levels were 0.6 eV from measured ones on average; formation energies were 0.5 eV off for Schottky and Frenkel pairs, nearly all in halides, and a like calculation of neutral oxygen vacancies was 0.8 eV off."}, "notes": ["Charges from +1 to −1 were calculated, in a supercell of 64 atoms whose images lie 10.6 Å apart. There, at one mean-value k-point, away from Γ, VASP relaxed seven defect structures with PBEsol, and then, with r²SCAN, the best at each charge that the defect held. A relaxation stops, often at its first step in the second functional, once it is predicted to gain under 4 meV more in the first or 8 meV in the second, and that gain is counted. One that runs out of steps may have up to 50 meV left. The size correction (after Kumagai and Oba) uses a static permittivity of 5.8 to 6.5 by axis.", "The remaining notes are on the crystal's structure and ground state.", "The gap of a halide in r²SCAN is typically 25 to 35% too narrow, by our tests."], "caution": "Some of these results are doubtful; see the notes after them.", "values": {"host_band_gap_eV": 6.45, "stable_charges": [1, -1], "transition_levels": [{"charges": "+1/-1", "above_valence_band_eV": 5.34, "below_conduction_band_eV": 1.12}], "formation_energy_with_fermi_level_at_valence_band_top_eV": {"+1": -3.99, "0": 1.52, "-1": 6.69}, "formation_energy_with_fermi_level_in_mid_gap_eV": -0.76, "growth_for_these_energies": {"favours_the_defect": "most", "chemical_potentials_from_elements_at_0_K_eV": {"F": -3.72}, "in_equilibrium_with": ["solid InF₂ from Alexandria"]}, "opposite_growth": {"chemical_potentials_from_elements_at_0_K_eV": {"F": -1.09}, "in_equilibrium_with": ["F₂ gas at 1000 K and 1 bar"], "adds_to_formation_energy_eV": 2.63}, "capture_of_a_carrier": {"charge_before": -1, "captures": "hole", "zero_phonon_line_eV": 5.16, "relaxation_energy_eV": 1.79, "mean_phonon_energy_meV": 40, "huang_rhys_factor": 45.4, "classical_barrier_to_nonradiative_capture_eV": 1.58, "emission_peak_if_radiative_eV": 3.37, "emission_width_at_300_K_eV": 0.78}}, "structure": {"cell": {"a": 5.294, "c": 14.604}, "sites": [["In", "6b", 0, 0, 0], ["F", "18e", 0.3667, 0, 0.25]], "relaxed_in": "r²SCAN", "starting_structure": "a measured one from the Crystallography Open Database"}, "ground_state": {"method": "r²SCAN", "program": "our DFT code", "energy_above_hull_meV_per_atom": 0, "magnetic_order": "none"}, "notes_on_the_results": {"notes": ["Aligned by the mean electrostatic potential, HSE06's valence-band top lies 0.97 eV below r²SCAN's, and its conduction-band bottom 0.35 eV above r²SCAN's, whose gap is 5.13 eV with the supercell's settings. Unless it is said below, a deep level stays put while those edges move, so its depth changes by that edge's shift.", "The level (+1/−1) takes more than one electron at once (negative U), and there the charge 0 lies 0.17 eV higher.", "At a charge of +1, its 2 nearest In (at first 2.08 Å away) move about 0.3 Å outwards. At a charge of −1, its 2 nearest In (at first 2.08 Å away) move about 0.5 Å inwards.", "At a charge of −1 the defect can capture a hole from the valence-band top, which frees 5.16 eV. The atoms then move, by 6.7 amu^½ Å in mass-weighted distance, and give 1.79 eV to phonons, so the emission peaks at 3.37 eV. Of that relaxation, 0.54 eV is the correction for the cell's size, mostly for the ions' polarisation beyond it. The motion and its forces are only those within the cell. By the forces that set off that motion, the phonons' mean energy is 40 meV, and so the Huang–Rhys factor is 45. That makes the band 0.63 eV wide at half its height in the cold, and 0.78 eV at 300 K. The two states' parabolas cross 1.6 eV up, which is the classical barrier to capture without light. Any error in HSE06's gap passes into these energies. This capture is at the level (0/−1), 5.16 eV above the valence-band top and 1.29 eV below the conduction-band bottom. That isn't among the levels above, since the state at a charge of 0 misses being stable by 0.17 eV where it comes nearest. In that state, with one unpaired electron and 56% of the atoms' spin on two In, its 2 nearest In (at first 2.08 Å away) move about 0.15 Å inwards. Stiff modes rule the phonons' mean energy, so the Huang–Rhys factor is a lower bound. The hole is taken from its band's edge, though by this method it first traps itself in this crystal, by 1.75 eV, which would lower the zero-phonon line by as much. In our tests in GaN, this method's emission peaks were 0.15 to 0.9 eV too low.", "F₂ is taken as no richer than at 1000 K and 1 bar, and all else is at 0 K. With the Fermi level less than 3.99 eV above the valence-band top its energy is below zero, so it would form until it had pushed the Fermi level back.", "HSE06 often makes so wide a gap too narrow, by a few tenths of an eV or, in the widest, by over 2 eV, so levels may lie further from one edge or both than is given, and one just inside the true gap may be missed. The edges' error also passes into the formation energies of charged states, and of those with a shallow or localised carrier."]}, "run_times": {"this_property": ["Our DFT code, r²SCAN single point (8 atoms, 108 k-points): 9 s on 4 vCPUs (Intel Xeon Platinum 8375C).", "Our DFT code, HSE06 single point with band energies (8 atoms, 50 k-points, bands at 2 k-points): 12 s on 16 vCPUs (AMD EPYC).", "Our DFT code, r²SCAN single point with band energies (8 atoms, 196 k-points, bands at 4 k-points): 7 s on 4 vCPUs (AMD EPYC).", "Our DFT code, r²SCAN DFPT Γ-point phonons, permittivity and Born charges with their ground state (8 atoms, 108 k-points, further k-points of its own for the field's response): 16 s on 16 vCPUs (AMD EPYC).", "pydefect, finite-size charge corrections, 7 runs: 2 s each on 4 vCPUs (AMD EPYC), summing to 14 s.", "Its runs, timed or not, include those on the perfect crystal, and any on an element, but not those behind its hull of competing phases."]}}